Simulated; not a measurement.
{"formula": "FeCo4Al3", "space_group": "P4/mmm", "property": "dilute substitutional solute", "of": {"solute": "Cu"}, "method": {"name": "r²SCAN supercell, relaxed in a fixed cell and corrected for its strain", "program": "dft", "known_error": "In pure non-magnetic metals, plain r²SCAN missed 22 measured heats of solution by 0.13 eV on average and up to 0.5, 32 changes of volume by 0.6 Å³ and up to 3.8, with transition metals' the worst, and 18 bindings with a vacancy by 0.07 eV and up to 0.2, and all three heats at saturation were 0.3 to 0.7 eV too high; no compound was checked; no magnet was checked in this functional."}, "notes": ["One atom of Cu took the place of one of Co or Al or Fe in a ferromagnetic supercell of 96 atoms that repeats every 10.2 Å, and the atoms were relaxed in the fixed cell. Each of five unlike sites was calculated.", "An element's sites are numbered in the order in which the structure lists them.", "The remaining notes are on the crystal's structure and ground state.", "r²SCAN puts the magnetic metals Cr, Fe and Co too low in energy beside many of their compounds, so one that has been made can seem unstable, most of all where that element is among its competing phases.", "r²SCAN can give a metal moments that are too large, or that the real one lacks, and can choose the wrong order."], "caution": "The crystal's structure or ground state is in some doubt; see the notes after the results.", "values": {"heat_of_solution_from_its_element_eV": null, "heat_of_solution_at_saturation_eV": null, "change_of_volume_Å3_per_solute_atom": null}, "structure": {"cell": {"a": 2.827, "c": 11.403}, "sites": [["Fe", "1a", 0, 0, 0], ["Co", "2h", 0.5, 0.5, 0.1208], ["Co", "2h", 0.5, 0.5, 0.3754], ["Al", "1b", 0, 0, 0.5], ["Al", "2g", 0, 0, 0.2493]], "relaxed_in": "r²SCAN", "starting_structure": "a calculated one from the Alexandria database"}, "ground_state": {"method": "r²SCAN", "program": "dft", "energy_above_hull_meV_per_atom": 21, "magnetic_order": "ferromagnetic", "kind_of_order_is_decided_in_this_method": false}, "notes_on_the_results": {"notes": ["With the Cu on Co2, a check fails. It changes the moments of atoms over 5.7 Å away by up to 0.4 μB, so the supercell has left the crystal's magnetic state. With the Cu on Co1, a check fails. It changes the moments of atoms over 5.7 Å away by up to 0.3 μB, so the supercell has left the crystal's magnetic state. So the numbers below are only as calculated, and none counts as a value.", "Its heat of solution on Co2 is 0.26 eV, counted from fcc Cu (space group Fm-3m). By these energies the host lies above a mixture of other phases, and so can't grow in equilibrium. The conditions that those would set stand in for its growth, and of them the one that favours the solute most is taken, with a chemical potential, counted from the element at 0 K, of −0.45 eV for Co, in equilibrium with solid CoAl from the Materials Project, solid Co₂FeAl from the Materials Project and solid Fe₃Al from our own calculations. The heat would be 0.31 eV on Co1, 0.69 eV on Al2, 0.82 eV on Al1 and 1.06 eV on Fe, in the growth that favours each. So those differences needn't be site preferences. The Cu prefers the site of Co2 to that of Al2 by 0.88 eV where the host is grown poorest in Co, and the site of Al2 to that of Co2 by 0.03 eV where it is poorest in Al or Fe. At saturation the heat on Co2 is 0.32 eV, with chemical potentials, counted from the elements at 0 K, of −0.06 eV for Cu and −0.45 eV for Co, in equilibrium with solid Co₂FeAl from the Materials Project, solid Cu₃Al from the Materials Project and solid Fe₃Al from our own calculations. That heat depends on how stable solid Fe₃Al really is, for which only a predicted structure was used. The higher the heat at saturation, the less dissolves. The host lies 21 meV per atom above its competing phases of other formulas, and is taken as level with them for the chemical potentials, which is a convention: setting them by the host and some of those phases could move a heat by many times that much.", "With the Cu on Co2, relaxing moves the nearest atoms: 8 Al by 0.05 Å outwards; 6 Co by 0.01 Å inwards. The Cu stays on the site, and as nearest neighbours has 8 Al at 2.51 Å and 6 Co at 2.81 to 2.90 Å. By the cell's stress and the host's bulk modulus, each atom of Cu would swell the crystal by 4.5 Å³, or 40% of a mean atom's volume. The Cu has next to no moment. It changes the crystal's net moment by +2.47 μB.", "On Al2 the Cu would change the volume by −1.3 Å³, and has 8 Co at 2.48 Å, 5 Al at 2.80 to 2.85 Å and 1 Fe at 2.83 Å. On Al1 it would change the volume by −1.2 Å³, and has 8 Co at 2.46 Å and 6 Al at 2.80 to 2.84 Å. On Fe it would change the volume by −1.2 Å³, and has 8 Co at 2.45 Å, 4 Fe at 2.81 Å and 2 Al at 2.84 Å.", "No site between the atoms was calculated. Each cell was relaxed again after the Cu had been pushed 0.3 Å off its place, so that no symmetry could hold it. That gained no more than 0.02 eV. A lower form may still have been missed. Zero-point motion and the entropy of vibrations are left out.", "The remaining notes are on the crystal's structure and ground state.", "The magnetic order is undecided, since the lowest states are too close to rank with confidence."]}, "run_times": {"this_property": ["Choice of a supercell: 2 s on 16 vCPUs (Intel Xeon).", "r²SCAN single point (8 atoms, 1,680 k-points, spin-polarised): 5.6 min on 4 vCPUs (Intel Xeon 6975P-C).", "r²SCAN single point, 14 runs (spin-polarised): from 40 s (8 atoms, 1,680 k-points) to 19 min (96 atoms, 140 k-points) on 16 vCPUs, summing to 71 min.", "r²SCAN single point, 3 runs (96 atoms, 140 k-points, spin-polarised): 21 to 28 min each on 32 vCPUs (Intel Xeon), summing to 71 min.", "r²SCAN relaxation in a fixed cell, 15 runs (96 atoms, 18 k-points, spin-polarised): from 89 s (3 steps) to 12 min (4 steps) on 16 vCPUs, summing to 95 min.", "Together these used 83 vCPU-hours.", "Its runs, timed or not, include those on the perfect crystal, but not any shared ones behind its elements' energies and its competing phases."]}}